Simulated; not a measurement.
{"material": "HfO2 with Ce on 12.5% of the cation sites, stress-free", "series": ["Fluorite oxides with 4 Ce on cation sites, in a cell of 32 formula units, stress-free: the host changes", "HfO2 with 4 X on cation sites, in a cell of 32 formula units, stress-free: the element X changes", "HfO2 with n Ce on cation sites, in a cell of 32 formula units, stress-free: the number n changes", "HfO2 with 4 Ce on cation sites, in a cell of 32 formula units, stress-free: the dopants' arrangement changes"], "method": "Plane-wave PAW DFT in our DFT code, with static nuclei, in a neutral periodic cell of 32 formula units, Hf28Ce4O64. Structures were searched with the learned potential PET-MAD, which also proposed the steps, and relaxed on r²SCAN+rVV10's forces at the k-point (¼, ¼, ¼). Values in r²SCAN, PBEsol and LDA are each relaxed again in that functional, on its own lattice, and HSE06's are single points on the r²SCAN+rVV10 structures. Energies, gaps and charges are taken on four k-points that include Γ, after a search for lower electronic states, which also tries spin in the main method, and in the others if the gap is narrow. A gap is between the last filled and the first empty level there, a defect's included. The smooth cutoff is centred at 570 eV, or 510 eV in HSE06. The cell's edges are free and its angles held. The polar phase's long axis is a, its polar and spacer layers alternate along b, and its polar axis is c. Space groups are those of the pure oxides. The starting state was tested for a plateau by relaxing its atoms further, towards 0.001 eV/Å, and then its cell if they moved, and any fall of over 0.5 meV per formula unit was kept. The reversed states and any minimum on a route weren't tested so. The cations are in one fixed quasi-random arrangement. Coordinations are Hoppe's effective ones, with their weighted bond lengths. The dopants' and vacancies' sites aren't searched again in the reversed state, so it can differ in energy. Uniform reversal is a climbing elastic band on which the rows of anions along c are held in step, as is the ions' net shift along a and b. The atoms are otherwise free. A barrier is its top over the starting state. That top wasn't tested for a second unstable direction, so a lower way may lie beside it. The polarisation is half the charge that a reversal moves along c, by Berry phases. Those phases, and the images' and the reversed state's energies, are at (¼, ¼, ¼). The steepest slope is the field along c at which the band's own path would run downhill throughout. Nothing is relaxed in a field, so it only estimates the intrinsic coercive field. Real films switch by nuclei and moving walls, at lower fields. The free path holds no atoms, and its barrier depends on the cell's size. It was searched with PET-MAD, on which its way between the saddles rests. The other methods have only the saddle that is highest in the main one.", "known_errors": ["The checks against measurements give mean differences, for r²SCAN+rVV10 unless another method is named. Our marks were set beforehand. A value's is in brackets, and changes between compositions or stresses have to be within 50% of their size, with 80% going the right way.", "The polarisation by the tetragonal route, against spontaneous ones inferred from Y-doped HfO2 films: 12% off on 3 values (mark 20%). This met our marks.", "That polarisation, against √3 times the remanent one of (111) HfO2 films with Ce, Y or Zr: 2.1 times as large on 5 values (mark 20%); the changes are 46% off; 2 of 2 go the right way. This missed our marks. A remanent value counts only the part of a film that is polar and switches.", "The steepest slope of a uniform reversal's energy against its polarisation, on the route where it's least, against the coercive fields along c of (111) HfO2 films with Ce, Y or Zr: 7.7 times as large on 5 values (mark 50%). This missed our marks. Films switch by nuclei and moving walls.", "Barriers have no measured values. Other dopants weren't checked, nor the effects of vacancies or strain.", "VASP's r²SCAN+rVV10 differs by 4% on 22 barriers (of 74 meV per formula unit on average).", "In undoped crystals, on 24 barriers (of 106 meV per formula unit on average), the differences from the RPA are 5% for r²SCAN+rVV10, 7% for r²SCAN, 5% for PBEsol, 9% for LDA and 12% for HSE06.", "The free path is searched twice, the second time harder, and the lower sound one is kept. ", "Our DFT code warns that the Berry phases' mesh is coarse, but 2×2×4 k-points changed 15 polarisations by 0.3% at most.", "Another quasi-random arrangement of the dopants changed 48 uniform barriers by 11% on average, and 37 meV per formula unit at most."], "doubts": ["Some of these results are doubtful; see the notes after them."], "starting_state": {"r²SCAN+rVV10": {"a_b_c_A": [5.272, 5.073, 5.105], "volume_per_cation_site_A3": 34.13, "by_element": {"Ce": {"coordination": 6.7, "bond_A": 2.267, "bader_charge_e": 2.41}, "Hf": {"coordination": 6.8, "bond_A": 2.136, "bader_charge_e": 2.73}, "O": {"coordination": 3.4, "bond_A": 2.146, "bader_charge_e": -1.34}}, "mean_anion_shifts_from_fluorite_A": {"tetragonal_along_a": 0.342, "polar_along_c": 0.268, "antipolar_along_c": 0.274}}, "gap_eV": {"r²SCAN+rVV10": 2.3, "HSE06": 3.89}}, "uniform_reversal": {"by the tetragonal structure": {"motion": "The threefold oxygens go back through their fluorite sites, and the same layers end polar.", "barrier_meV_per_formula_unit": {"r²SCAN+rVV10": 60.5, "r²SCAN": 61.3, "PBEsol": 53.4, "LDA": 49.0, "HSE06": 56.5}, "polarisation_uC_per_cm2": {"r²SCAN+rVV10": 48.9, "r²SCAN": 46.9, "PBEsol": 48.8, "LDA": 50.7}, "steepest_slope_as_a_field_there_and_back_MV_per_cm": {"r²SCAN+rVV10": [14.8, 14.3], "r²SCAN": [14.9, 14.3], "PBEsol": [13.2], "LDA": [13.1, 12.5]}, "reversed_state's_energy_meV_per_formula_unit": {"r²SCAN+rVV10": 3.5, "r²SCAN": 3.5, "PBEsol": 3.2, "LDA": 3.6}, "r²SCAN+rVV10": {"band": "It began as a straight one by the undistorted tetragonal structure, since a band by way of the relaxed tetragonal minimum was higher.", "anions'_mean_travel_against_the_cations_A": 0.54, "effective_charge_of_an_anion_over_that_travel_e": -1.93, "images": {"charge_switched_uC_per_cm2": [0.0, 6.5, 12.8, 19.3, 26.0, 32.2, 49.6, 66.3, 71.8, 78.8, 85.2, 91.4, 97.8], "energy_meV_per_formula_unit": [0.0, 7.0, 24.2, 43.9, 57.0, 60.1, 56.8, 60.4, 57.8, 45.6, 26.7, 10.2, 3.5], "largest_force_left_eV_per_A": 0.04}}, "top": {"r²SCAN+rVV10": {"a_b_c_A": [5.235, 5.099, 5.103], "volume_per_cation_site_A3": 34.05, "by_element": {"Ce": {"coordination": 7.3, "bond_A": 2.286, "bader_charge_e": 2.41}, "Hf": {"coordination": 6.4, "bond_A": 2.134, "bader_charge_e": 2.74}, "O": {"coordination": 3.2, "bond_A": 2.148, "bader_charge_e": -1.35}}, "mean_anion_shifts_from_fluorite_A": {"tetragonal_along_a": 0.275, "polar_along_c": -0.088, "antipolar_along_c": -0.058}}, "gap_eV": {"r²SCAN+rVV10": 2.52, "HSE06": 4.04}}}, "with the layers changing roles": {"motion": "The spacer layers turn polar as the polar ones turn into spacers. Halfway is the Pbcn structure, or the tetragonal one where the antipolar shift vanishes.", "barrier_meV_per_formula_unit": {"r²SCAN+rVV10": 81.2, "r²SCAN": 55.3, "PBEsol": 78.8, "LDA": 120.6, "HSE06": 42.0}, "HSE06_along_the_band": {"about": "The r²SCAN+rVV10 top is image 8, where the start is 0. HSE06 was run on each inner image whose r²SCAN+rVV10 energy over the start is positive and exceeds 80% of HSE06's at that top, and its highest counts as its top. Its own path wasn't relaxed.", "energy_by_image_meV_per_formula_unit": {"2": 26.9, "3": 39.1, "4": 34.3, "6": 4.8, "7": 18.9, "8": 37.6, "9": 42.0, "10": 30.7}}, "another_way": "In r²SCAN+rVV10 this band keeps an antipolar shift halfway, as the Pbcn structure does. A second band to the same state, begun by the tetragonal structure, has a barrier of 60.3 meV per formula unit. So this route's other values aren't for the lowest way to that state.", "polarisation_uC_per_cm2": {"r²SCAN+rVV10": 48.8, "r²SCAN": 46.7, "PBEsol": 48.7, "LDA": 50.7}, "steepest_slope_as_a_field_there_and_back_MV_per_cm": {"r²SCAN+rVV10": [15.2, 14.4], "r²SCAN": [12.6, 11.4], "PBEsol": [14.7, 14.0], "LDA": [19.2, 17.6]}, "reversed_state's_energy_meV_per_formula_unit": {"r²SCAN+rVV10": 6.3, "r²SCAN": 6.2, "PBEsol": 5.6, "LDA": 6.1}, "antipolar_shift_near_halfway_A": {"r²SCAN+rVV10": 0.38, "r²SCAN": 0.39, "PBEsol": 0.38, "LDA": 0.34}, "r²SCAN+rVV10": {"anions'_mean_travel_against_the_cations_A": 0.54, "effective_charge_of_an_anion_over_that_travel_e": -1.93, "images": {"charge_switched_uC_per_cm2": [0.0, 9.8, 20.4, 29.8, 37.7, 44.3, 48.3, 52.6, 60.0, 67.8, 77.1, 87.9, 97.7], "energy_meV_per_formula_unit": [0.0, 14.1, 47.0, 71.6, 79.0, 74.3, 70.7, 75.4, 81.3, 74.1, 51.2, 19.5, 6.3], "largest_force_left_eV_per_A": 0.05}}, "top": {"r²SCAN+rVV10": {"a_b_c_A": [5.537, 5.049, 5.171], "volume_per_cation_site_A3": 36.14, "by_element": {"Ce": {"coordination": 6.1, "bond_A": 2.245, "bader_charge_e": 2.43}, "Hf": {"coordination": 5.8, "bond_A": 2.089, "bader_charge_e": 2.73}, "O": {"coordination": 2.9, "bond_A": 2.102, "bader_charge_e": -1.35}}, "mean_anion_shifts_from_fluorite_A": {"tetragonal_along_a": 0.467, "polar_along_c": -0.072, "antipolar_along_c": 0.302}}, "gap_eV": {"r²SCAN+rVV10": 2.45, "HSE06": 4.1}}}, "across the cation planes": {"motion": "The threefold oxygens go on through a plane of cations, by the Pbcm structure. That moves charge the opposite way to the other two routes.", "barrier_meV_per_formula_unit": {"r²SCAN+rVV10": 161.8, "r²SCAN": 174.4, "PBEsol": 163.8, "LDA": 161.7, "HSE06": 191.3}, "polarisation_uC_per_cm2": {"r²SCAN+rVV10": 71.2, "r²SCAN": 72.5, "PBEsol": 71.4, "LDA": 71.6}, "steepest_slope_as_a_field_there_and_back_MV_per_cm": {"r²SCAN+rVV10": [16.0, 15.9], "r²SCAN": [16.8, 16.7], "PBEsol": [16.6, 16.6], "LDA": [17.4, 17.0]}, "reversed_state's_energy_meV_per_formula_unit": {"r²SCAN+rVV10": -0.3, "r²SCAN": -0.2, "PBEsol": -0.3, "LDA": -0.3}, "r²SCAN+rVV10": {"anions'_mean_travel_against_the_cations_A": 0.739, "effective_charge_of_an_anion_over_that_travel_e": -2.05, "images": {"charge_switched_uC_per_cm2": [0.0, 8.1, 18.3, 32.6, 50.3, 70.9, 91.6, 109.5, 123.9, 134.3, 142.4], "energy_meV_per_formula_unit": [0.0, 9.5, 38.3, 86.7, 138.2, 161.6, 138.3, 87.2, 38.7, 9.3, -0.3], "largest_force_left_eV_per_A": 0.06}}, "top": {"r²SCAN+rVV10": {"a_b_c_A": [5.296, 5.029, 5.01], "volume_per_cation_site_A3": 33.36, "by_element": {"Ce": {"coordination": 6.7, "bond_A": 2.274, "bader_charge_e": 2.4}, "Hf": {"coordination": 6.1, "bond_A": 2.115, "bader_charge_e": 2.72}, "O": {"coordination": 3.0, "bond_A": 2.117, "bader_charge_e": -1.34}}, "mean_anion_shifts_from_fluorite_A": {"tetragonal_along_a": 0.37, "polar_along_c": 0.625, "antipolar_along_c": 0.625}}, "gap_eV": {"r²SCAN+rVV10": 2.24, "HSE06": 3.8}}}}, "easiest_uniform_route": {"r²SCAN+rVV10": "with the layers changing roles or by the tetragonal structure (within 2 meV)", "r²SCAN": "with the layers changing roles", "note": "r²SCAN+rVV10 counts the second band with the layers changing roles. The other methods have only the first bands."}, "lowest_free_path_found": {"search": "PET-MAD relaxed 14 paths, towards 3 reversed states. The one that was kept, by its r²SCAN+rVV10 top, began as the route by the tetragonal structure, taken as a moving front. It has 2 high summits in PET-MAD, of which r²SCAN+rVV10 refined 1. No path began from the second, lower band with the layers changing roles, which might have led to a lower one.", "barrier_meV_per_formula_unit": {"r²SCAN+rVV10": 57.8, "PBEsol": 50.9, "LDA": 45.9}, "note": "Its rows of oxygen are in step at its top, as at a saddle of uniform reversal, though a single atom can lead the motion there. That top is lower than the bands above found.", "r²SCAN+rVV10": {"barrier_eV_per_cell": 1.85, "rows_of_oxygen_at_the_top": {"under a fifth of the way": 0, "on their way": 8, "over four fifths of the way": 0}}, "top": {"r²SCAN+rVV10": {"a_b_c_A": [5.235, 5.098, 5.105], "volume_per_cation_site_A3": 34.06, "by_element": {"Ce": {"coordination": 7.4, "bond_A": 2.294, "bader_charge_e": 2.42}, "Hf": {"coordination": 6.4, "bond_A": 2.133, "bader_charge_e": 2.73}, "O": {"coordination": 3.2, "bond_A": 2.149, "bader_charge_e": -1.35}}, "mean_anion_shifts_from_fluorite_A": {"tetragonal_along_a": 0.273, "polar_along_c": 0.072, "antipolar_along_c": 0.053}}, "gap_eV": {"r²SCAN+rVV10": 2.45, "HSE06": 3.95}}}, "changes": {"from": "HfO2, stress-free", "the barrier to uniform reversal by the tetragonal structure, in meV per formula unit": {"r²SCAN+rVV10": -25.1, "r²SCAN": -23.3, "PBEsol": -26.4, "LDA": -29.9, "HSE06": -23.7, "methods_agree_on_the_sign": "yes"}, "the barrier to uniform reversal with the layers changing roles, in meV per formula unit": {"r²SCAN+rVV10": -11.6, "r²SCAN": -10.2, "PBEsol": -11.5, "LDA": -14.0, "HSE06": -10.0, "methods_agree_on_the_sign": "yes"}, "the barrier to uniform reversal across the cation planes, in meV per formula unit": {"r²SCAN+rVV10": -5.9, "r²SCAN": -7.6, "PBEsol": -6.7, "LDA": -4.5, "HSE06": -8.8, "methods_agree_on_the_sign": "yes"}, "the barrier on the lowest free path found, in meV per formula unit": {"methods_agree_on_the_sign": "yes among these, but there is no value in r²SCAN", "note": "The two paths lead to different reversed states, by different routes, which the methods can rank differently. The two paths differ in kind, as only one has its rows in step at its top."}, "the polarisation that reverses by the tetragonal structure, in μC/cm²": {"r²SCAN+rVV10": -5.0, "r²SCAN": -5.3, "PBEsol": -5.6, "LDA": -6.2, "methods_agree_on_the_sign": "yes"}, "the polarisation that reverses across the cation planes, in μC/cm²": {"r²SCAN+rVV10": 3.0, "r²SCAN": 3.2, "PBEsol": 3.7, "LDA": 4.2, "methods_agree_on_the_sign": "yes"}}, "r²SCAN+rVV10_structure_at_the_top_by_the_tetragonal_structure": {"cell_A": [[10.469, 0.0, 0.0], [0.0, 10.197, 0.0], [0.0, 0.0, 10.205]], "fractional_positions": {"Ce": "0.9942 0.9996 0.0201; 0.2506 0.4992 0.2655; 0.4990 0.4973 0.5175; 0.4991 0.7537 0.7709", "Hf": "0.9972 0.0008 0.5268; 0.0039 0.2479 0.2796; 0.0035 0.2536 0.7727; 0.9925 0.5056 0.0241; 0.9953 0.5007 0.5260; 0.0044 0.7494 0.2766; 0.0042 0.7423 0.7726; 0.2538 0.9963 0.2752; 0.2561 0.0076 0.7755; 0.2415 0.2453 0.0227; 0.2434 0.2434 0.5222; 0.2543 0.4992 0.7739; 0.2472 0.7539 0.0223; 0.2408 0.7449 0.5290; 0.5008 0.0022 0.0248; 0.4950 0.0065 0.5201; 0.5057 0.2406 0.2687; 0.5044 0.2489 0.7741; 0.5004 0.4987 0.0218; 0.5028 0.7523 0.2708; 0.7581 0.0050 0.2766; 0.7539 0.0037 0.7696; 0.7450 0.2498 0.0270; 0.7491 0.2512 0.5256; 0.7567 0.5060 0.2748; 0.7541 0.5012 0.7757; 0.7426 0.7462 0.0230; 0.7474 0.7521 0.5197", "O": "0.1499 0.1263 0.1533; 0.0997 0.1169 0.3966; 0.1493 0.1148 0.6430; 0.1088 0.1269 0.8897; 0.0906 0.3696 0.1381; 0.1446 0.3623 0.3952; 0.0940 0.3671 0.6389; 0.1590 0.3684 0.8884; 0.1399 0.6287 0.1387; 0.0999 0.6240 0.4015; 0.1421 0.6158 0.6477; 0.1000 0.6185 0.8942; 0.1029 0.8696 0.1473; 0.1601 0.8663 0.3905; 0.0903 0.8611 0.6344; 0.1517 0.8686 0.8851; 0.3983 0.1256 0.1453; 0.3497 0.1264 0.3979; 0.4005 0.1266 0.6481; 0.3523 0.1429 0.8918; 0.3498 0.3796 0.1149; 0.3984 0.3690 0.3759; 0.3408 0.3731 0.6357; 0.4171 0.3989 0.8683; 0.4024 0.6300 0.1411; 0.3569 0.6426 0.3944; 0.3809 0.6263 0.6457; 0.3461 0.6313 0.8991; 0.3464 0.8780 0.1417; 0.4129 0.8907 0.3814; 0.3416 0.8836 0.6366; 0.3929 0.8948 0.8956; 0.6477 0.1141 0.1454; 0.6034 0.1203 0.3946; 0.6506 0.1216 0.6440; 0.6000 0.1236 0.8971; 0.5926 0.3591 0.1336; 0.6558 0.3678 0.3850; 0.6053 0.3631 0.6429; 0.6597 0.3688 0.8894; 0.6499 0.6145 0.1436; 0.6108 0.6269 0.3886; 0.6525 0.6232 0.6458; 0.6089 0.6191 0.9003; 0.5910 0.8589 0.1262; 0.6613 0.8662 0.3757; 0.5990 0.8727 0.6230; 0.6535 0.8769 0.8882; 0.8906 0.1422 0.1496; 0.8525 0.1333 0.3973; 0.9016 0.1355 0.6441; 0.8488 0.1345 0.8907; 0.8395 0.3928 0.1303; 0.9029 0.3859 0.3854; 0.8473 0.3866 0.6360; 0.9090 0.3857 0.8841; 0.8974 0.6356 0.1462; 0.8552 0.6337 0.3945; 0.8967 0.6341 0.6431; 0.8525 0.6282 0.8969; 0.8397 0.8822 0.1375; 0.9107 0.8884 0.3822; 0.8411 0.8928 0.6256; 0.8959 0.8765 0.8737"}}, "notes_on_the_results": {"doubts": ["In LDA the band with the layers changing roles turns sharply at its highest image, which thus wasn't climbing when the band ended. So that barrier is only that image's height, and may be no saddle's.", "In r²SCAN no saddle was found near the free path's top, so it has no value there."]}, "run_times": ["tighter r²SCAN+rVV10 relaxations of the phases in our DFT code, 15 runs (96 atoms): 121 to 404 s each on 8 vCPUs (AMD EPYC, Intel Xeon).", "one route's r²SCAN+rVV10 relaxations and elastic bands in our DFT code, with starts and steps from PET-MAD, 3 runs (96 atoms): 985 to 1,575 s each on 4 vCPUs (AMD EPYC).", "one route's r²SCAN+rVV10 relaxations and elastic bands in our DFT code, with starts and steps from PET-MAD (96 atoms): 397 s on 16 vCPUs (AMD EPYC).", "a search for paths with PET-MAD, and its r²SCAN+rVV10 saddles in our DFT code (96 atoms): 1,398 s on 8 vCPUs (AMD EPYC).", "a search for paths with PET-MAD, and its r²SCAN+rVV10 saddles in our DFT code (96 atoms): 1,039 s on 16 vCPUs (AMD EPYC).", "r²SCAN+rVV10 single points in our DFT code, with a search for lower electronic states and Bader charges (96 atoms): 1,447 s on 8 vCPUs (AMD EPYC).", "the phases, bands and saddle relaxed again in r²SCAN, in our DFT code, with steps from PET-MAD (96 atoms): 2,861 s on 4 vCPUs (AMD EPYC).", "tighter r²SCAN relaxations of the phases in our DFT code (96 atoms): 527 s on 8 vCPUs (AMD EPYC).", "r²SCAN single points in our DFT code, with a search for lower electronic states (96 atoms): 794 s on 8 vCPUs (AMD EPYC).", "the phases, bands and saddle relaxed again in PBEsol, in our DFT code, with steps from PET-MAD (96 atoms): 2,067 s on 4 vCPUs (AMD EPYC).", "tighter PBEsol relaxations of the phases in our DFT code (96 atoms): 449 s on 8 vCPUs (AMD EPYC).", "PBEsol single points in our DFT code, with a search for lower electronic states (96 atoms): 463 s on 8 vCPUs (AMD EPYC).", "the phases, bands and saddle relaxed again in LDA, in our DFT code, with steps from PET-MAD (96 atoms): 2,402 s on 4 vCPUs (AMD EPYC).", "tighter LDA relaxations of the phases in our DFT code (96 atoms): 344 s on 8 vCPUs (AMD EPYC).", "LDA single points in our DFT code, with a search for lower electronic states (96 atoms): 684 s on 8 vCPUs (AMD EPYC).", "HSE06 single points in our DFT code, with a search for lower electronic states (96 atoms): 120 s on one H200.", "r²SCAN+rVV10 single points in our DFT code, with a search for lower electronic states and Berry phases (96 atoms): 1,044 s on 16 vCPUs (AMD EPYC).", "r²SCAN single points in our DFT code, with a search for lower electronic states and Berry phases (96 atoms): 1,120 s on 16 vCPUs (AMD EPYC).", "PBEsol single points in our DFT code, with a search for lower electronic states and Berry phases (96 atoms): 1,135 s on 8 vCPUs (AMD EPYC).", "LDA single points in our DFT code, with a search for lower electronic states and Berry phases (96 atoms): 1,044 s on 8 vCPUs (AMD EPYC).", "r²SCAN+rVV10 single points in our DFT code, with a search for lower electronic states, 2 runs (96 atoms): 236 to 256 s each on 8 vCPUs (AMD EPYC).", "one route's r²SCAN+rVV10 relaxations and elastic bands in our DFT code, with starts and steps from PET-MAD (96 atoms): 2,204 s on 8 vCPUs (Intel Xeon).", "r²SCAN+rVV10 single points in our DFT code, with a search for lower electronic states (96 atoms): 182 s on 16 vCPUs (Intel Xeon).", "HSE06 single points in our DFT code, with a search for lower electronic states (96 atoms): 140 s on one H100."]}